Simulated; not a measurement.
{"formula": "V6Cr2Al", "space_group": "C2/m", "property": "relaxed structure and formation energy", "method": {"name": "r²SCAN", "program": "dft", "known_error": "On magnetic metals in our tests, it missed measured formation enthalpies by 0.08 eV per atom and volumes by 2% on average. Its competing phases and elements may have used any of our builds. Put on one zero, their energies agreed within 0.13 meV per atom in nine of ten, but about one magnetic run in fifty ended in another state."}, "notes": ["A learned potential took the relaxation's first steps, and DFT finished it. No distortion of lower symmetry was looked for, except any that an order of spins or orbitals brings, so the crystal may be unstable against one.", "The hull is built from a list of measured and predicted phases of these elements, in the same method. Most of those were relaxed by a learned potential and then loosely by DFT, which in a few left the potential's cell as it was.", "In our tests the cohesive energies of 22 transition metals missed by 0.4 eV per atom on average, and a compound carries its elements' errors in proportion.", "The states at the Fermi level are averaged over about 0.1 eV.", "A label such as V1 counts that element's sites, in the structure's order.", "The formation energy is relative to bcc V, antiferromagnetic bcc Cr and fcc Al.", "Our list of phases has no other structure of this formula, so none was compared.", "r²SCAN puts the magnetic metals Cr, Fe and Co too low in energy beside many of their compounds, so one that has been made can seem unstable, most of all where that element is among its competing phases. In our tests, the formation energies of CoSb, Co₂P, Zr₂Co, HfCo₂, FeGe, FeSi and Cr₃Si lay about 0.1 to 0.2 eV per atom above measured ones, but those of Pt's alloys with Cr or Fe (CrPt₃, FePt, FePt₃ and Fe₃Pt) lay about as far below.", "r²SCAN can give a metal moments that are too large, or that the real one lacks, and can choose the wrong order."], "values": {"formation_energy_eV_per_atom": -0.025, "energy_above_hull_meV_per_atom": 98, "cohesive_energy_eV_per_atom": 4.31, "band_gap_eV": 0.0, "states_at_fermi_level_per_eV_per_atom": 0.85, "unenhanced_sommerfeld_coefficient_mJ_per_K2_per_mol_of_atoms": 2.0, "density_g_per_cm3": 6.04, "volume_Å3_per_atom": 13.35, "magnetic_order": "antiferromagnetic", "kind_of_order_is_decided_in_this_method": true, "net_moment_μB_per_formula_unit": 0.0, "dimensions_of_bonding": 3, "is_polar": false, "nearest_neighbours_Å": {"V–V": 2.49, "V–Cr": 2.51, "V–Al": 2.63}, "neighbours": {"V1": "9 V at 2.49 to 2.99 Å, 4 Cr (1 at 2.52, 2 at 2.96 and 1 at 3.06 Å) and 1 Al at 2.63 Å", "V2": "3 Cr (2 at 2.59 and 1 at 2.61 Å), 9 V at 2.61 to 3.05 Å and 2 Al at 2.97 Å", "V3": "8 V at 2.49 to 3.17 Å, 4 Cr (2 at 2.51 and 2 at 3.04 Å) and 2 Al at 2.63 Å", "Cr": "11 V (6 at 2.51 to 2.61 and 5 at 2.96 to 3.06 Å), 1 Cr at 2.64 Å and 2 Al at 2.65 and 2.96 Å", "Al": "10 V (6 at 2.63 and 4 at 2.97 Å) and 4 Cr (2 at 2.65 and 2 at 2.96 Å)"}, "lowest_mixture_of_other_formulas": [{"formula": "V3Al", "space_group": "Fm-3m", "share_of_atoms": 0.444, "formation_energy_eV_per_atom": -0.278, "structure_is_from": "our own calculations"}, {"formula": "V", "share_of_atoms": 0.333}, {"formula": "Cr", "share_of_atoms": 0.222}], "energy_above_that_mixture_meV_per_atom": 98}, "structure": {"cell": {"a": 12.33, "b": 4.213, "c": 4.952, "beta": 110.94}, "sites": [["V", "4i", 0.2247, 0, 0.104], ["V", "4i", 0.3367, 0, 0.6715], ["V", "4i", 0.4396, 0, 0.2333], ["Cr", "4i", 0.1138, 0, 0.5662], ["Al", "2a", 0, 0, 0]], "relaxed_in": "r²SCAN", "before_relaxation": {"source": "a calculated one from the Alexandria database", "space_group": "C2/m", "cell": {"a": 12.489, "b": 4.22, "c": 4.845, "beta": 111.52}, "sites": [["V", "4i", 0.2223, 0, 0.1018], ["V", "4i", 0.3358, 0, 0.6654], ["V", "4i", 0.4425, 0, 0.2403], ["Cr", "4i", 0.1132, 0, 0.57], ["Al", "2a", 0, 0, 0]]}}, "run_times": {"relaxation_and_ground_state": ["The learned potential PET-OMat, first guess at the structure, which DFT may not use (9 atoms): 8 s on 4 vCPUs (AMD EPYC).", "r²SCAN single point (9 atoms, 72 k-points, spin-polarised): 42 s on 4 vCPUs (AMD EPYC).", "r²SCAN single point, 2 runs (9 atoms, spin-polarised, light settings): 86 s (320 k-points) and 2.3 min (384 k-points) on 16 vCPUs (AMD EPYC).", "r²SCAN relaxation, 5 runs: from 16 s (9 atoms, 320 k-points, 8 steps) to 41 s (18 atoms, 180 k-points, spin-polarised, 10 steps) on 16 vCPUs (AMD EPYC), summing to 2.4 min.", "r²SCAN single point (9 atoms, 384 k-points, light settings): 10 s on 4 vCPUs (AMD EPYC).", "r²SCAN single point, 69 runs: from 7 s (9 atoms, 384 k-points, spin-polarised, light settings) to 33 s (18 atoms, 400 k-points, spin-polarised) on 16 vCPUs, summing to 21 min.", "r²SCAN single point with band energies (18 atoms, 400 k-points, bands at 276 k-points, spin-polarised): 65 s on 16 vCPUs (AMD EPYC).", "Together these used 7.7 vCPU-hours."]}}